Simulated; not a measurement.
{"formula": "SiSeS", "space_group": "P2_1/c", "property": "point defect", "of": {"defect": "P on Si's site"}, "method": {"name": "r²SCAN+rVV10 supercell at one k-point, searched from several starting structures in PBEsol, corrected for its size, and set against HSE06's band edges", "program": "VASP 6.6.1, with our DFT code for the band edges and the permittivity, and pydefect 0.10.1 for the correction", "known_error": "Twenty donors' levels were 0.15 eV from measured ones on average, but the seven deeper than 0.1 eV were 0.4 off and the worst 1.4; formation energies were 0.5 eV off for Schottky and Frenkel pairs, nearly all in halides, and a like calculation of neutral oxygen vacancies was 0.8 eV off."}, "notes": ["Charges from +1 to −1 were calculated, in a supercell of 48 atoms whose images lie 10.8 Å apart. There, at one mean-value k-point, away from Γ, VASP relaxed nine defect structures with PBEsol, and then, with r²SCAN+rVV10, the best at each charge that the defect held. A relaxation stops, often at its first step in the second functional, once it is predicted to gain under 4 meV more in the first or 8 meV in the second, and that gain is counted. One that runs out of steps may have up to 50 meV left. The size correction (after Kumagai and Oba) uses a static permittivity of 4.3 to 7.4 by axis.", "The remaining notes are on the crystal's structure and ground state.", "The gap in r²SCAN+rVV10 is typically 20 to 30% too narrow, by our tests."], "caution": "Some of these results are doubtful; see the notes after them.", "structure": {"cell": {"a": 6.657, "b": 7.685, "c": 6.173, "beta": 108.12}, "sites": [["Si", "4e", 0.1267, 0.1316, 0.1242], ["Se", "4e", 0.2684, 0.129, 0.5122], ["S", "4e", 0.2099, 0.6148, 0.5143]], "relaxed_in": "r²SCAN+rVV10", "starting_structure": "a calculated one, made by putting other elements into a structure from the Materials Project or the Crystallography Open Database and relaxing it with the learned potential PET-OMat"}, "values": {"host_band_gap_eV": 3.69, "stable_charges": [1, 0, -1], "transition_levels": [{"charges": "+1/0", "above_valence_band_eV": 1.92, "below_conduction_band_eV": 1.78}, {"charges": "0/-1", "above_valence_band_eV": 2.05, "below_conduction_band_eV": 1.64}], "formation_energy_with_fermi_level_at_valence_band_top_eV": {"+1": -0.86, "0": 1.06, "-1": 3.11}, "formation_energy_with_fermi_level_in_mid_gap_eV": 0.99, "growth_for_these_energies": {"favours_the_defect": "most", "chemical_potentials_from_elements_at_0_K_eV": {"P": -0.16, "Si": -1.5}, "in_equilibrium_with": ["the phases into which the crystal would decompose, in its place", "solid SiS₂ from the Materials Project", "solid P₂Se₇ (structure by analogy)", "solid P₂Se₃ (structure by analogy)"]}, "unpaired_electrons": {"+1": 0, "0": 1, "-1": 0}, "capture_of_a_carrier": {"charge_before": 0, "captures": "hole", "zero_phonon_line_eV": 1.92, "relaxation_energy_eV": 0.87, "mean_phonon_energy_meV": 28, "huang_rhys_factor": 31.0, "classical_barrier_to_nonradiative_capture_eV": 0.31, "emission_peak_if_radiative_eV": 1.04, "emission_width_at_300_K_eV": 0.52}}, "ground_state": {"method": "r²SCAN+rVV10", "program": "our DFT code", "energy_above_hull_meV_per_atom": 5, "magnetic_order": "none"}, "notes_on_the_results": {"notes": ["Aligned by the mean electrostatic potential, HSE06's valence-band top lies 0.37 eV below r²SCAN+rVV10's, and its conduction-band bottom 0.25 eV above r²SCAN+rVV10's, whose gap is 3.07 eV with the supercell's settings. Unless it is said below, a deep level stays put while those edges move, so its depth changes by that edge's shift.", "At a charge of +1, it has 2 S at 2.07 Å and 2 Se at 2.23 Å, where Si had 2 S at 2.14 Å and 2 Se at 2.28 Å. At a charge of 0, with one unpaired electron and 92% of the atoms' spin on one S, two Se and one P, it has 2 S at 2.10 to 2.28 Å and 2 Se at 2.32 to 2.36 Å, where Si had 2 S at 2.14 Å and 2 Se at 2.28 Å, and lies 0.3 Å off the site. At a charge of −1, it has 1 S at 2.13 Å and 2 Se at 2.36 to 2.40 Å, where Si had 2 S at 2.14 Å and 2 Se at 2.28 Å (of which 1 S is now 2.77 Å away), and lies 0.5 Å off the site, and one S atom has moved 0.9 Å away from the defect's site.", "These energies put the crystal 5 meV per atom above its competing phases of other formulas, which is within the functional's error, so it is taken as level with them, which narrows the chemical potentials' range or fixes them.", "At a charge of 0 the defect can capture a hole from the valence-band top, which frees 1.92 eV. The atoms then move, by 4.6 amu^½ Å in mass-weighted distance, and give 0.87 eV to phonons, so the emission peaks at 1.04 eV. Of that relaxation, 0.06 eV is the correction for the cell's size, mostly for the ions' polarisation beyond it. The motion and its forces are only those within the cell. By the forces that set off that motion, the phonons' mean energy is 28 meV, and so the Huang–Rhys factor is 31. That makes the band 0.37 eV wide at half its height in the cold, and 0.52 eV at 300 K. The two states' parabolas cross 0.31 eV up, which is the classical barrier to capture without light. Any error in HSE06's gap passes into these energies. Stiff modes rule the phonons' mean energy, so the Huang–Rhys factor is a lower bound. The hole is taken from its band's edge, though by this method it first traps itself in this crystal, by 0.28 eV, which would lower the zero-phonon line by as much. In our tests in GaN, this method's emission peaks were 0.15 to 0.9 eV too low.", "With the Fermi level less than 0.86 eV above the valence-band top, or less than 0.59 eV below the conduction-band bottom, its energy is below zero, so it would form until it had pushed the Fermi level back.", "The charge 0 is stable by only 0.07 eV, which is within this method's error, so it may not be stable at all. Only the nearest neighbours are listed, so longer bonds may be left out. HSE06 often makes so wide a gap too narrow, by a few tenths of an eV or, in the widest, by over 2 eV, so levels may lie further from one edge or both than is given, and one just inside the true gap may be missed. The edges' error also passes into the formation energies of charged states, and of those with a shallow or localised carrier."]}, "run_times": {"this_property": ["Our DFT code, r²SCAN single point, 2 runs (12 atoms): 4 s (36 k-points) and 11 s (144 k-points) on 4 vCPUs (AMD EPYC).", "Our DFT code, r²SCAN single point with band energies (12 atoms, 36 k-points, bands at 99 k-points): 10 s on 16 vCPUs (Intel Xeon).", "Our DFT code, r²SCAN single point with band energies, 3 runs (12 atoms): from 9 s (36 k-points, bands at 15 k-points) to 19 s (72 k-points, bands at 4 k-points) on 4 vCPUs, summing to 43 s.", "Our DFT code, HSE06 single point with band energies (12 atoms, 20 k-points, bands at 3 k-points): 81 s on 16 vCPUs (AMD EPYC).", "Our DFT code, r²SCAN DFPT Γ-point phonons, permittivity and Born charges with their ground state (12 atoms, 36 k-points, further k-points of its own for the field's response): 29 s on 16 vCPUs (AMD EPYC).", "pydefect, finite-size charge corrections, 10 runs: 2 to 4 s each on 4 vCPUs (AMD EPYC), summing to 24 s.", "Its runs, timed or not, include those on the perfect crystal, and any on an element, but not those behind its hull of competing phases."]}}